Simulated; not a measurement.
{"formula": "LiMoF4", "space_group": "P2_1/c", "property": "a calculation that gave no result", "of": {"calculation": "magnetocrystalline anisotropy", "settings": {"functional": "r2SCAN", "self-consistent": false}}, "method": {"name": "magnetocrystalline anisotropy, for the crystal as relaxed in r²SCAN+U (U = 2.7 eV on Mo)", "program": "dft"}, "notes": ["The remaining notes are on the crystal's structure and ground state.", "The gap in r²SCAN+U may be too narrow, but a U on Mo or W can also open a gap in a crystal that is really a metal.", "r²SCAN+U can choose the wrong magnetic order, or give one to a crystal that really has none."], "structure": {"cell": {"a": 5.63, "b": 4.789, "c": 5.815, "beta": 113.26}, "sites": [["Li", "2a", 0, 0, 0], ["Mo", "2d", 0.5, 0, 0.5], ["F", "4e", 0.1631, 0.2165, 0.3411], ["F", "4e", 0.3389, 0.7029, 0.6555]], "relaxed_in": "r²SCAN+U (U = 2.7 eV on Mo)", "starting_structure": "a calculated one from the Alexandria database"}, "ground_state": {"method": "r²SCAN+U", "program": "dft", "energy_above_hull_meV_per_atom": 15, "magnetic_order": "antiferromagnetic"}, "notes_on_the_results": {"notes": ["The anisotropy is not settled, since second variation couldn't be solved, and self-consistent runs alone aren't made for an order of so low a symmetry. The finest k-mesh has 64 points, with a smearing of 0.05 eV."]}, "run_times": {"this_calculation": ["r²SCAN single point with force-theorem magnetic anisotropy, stopped by an error (12 atoms, 64 k-points, spin-polarised): 17 s on 16 vCPUs (Intel Xeon).", "r²SCAN single point (12 atoms, 64 k-points, spin-polarised): 25 s on 4 vCPUs (Intel Xeon).", "pymatgen, Ewald sums of magnetic dipoles: 1 s on 4 vCPUs (Intel Xeon).", "Together these used 6.3 vCPU-minutes."]}}